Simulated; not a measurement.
{"formula": "BeZnGe2As4", "space_group": "I-42m", "property": "point defect", "of": {"defect": "Zn vacancy"}, "method": {"name": "r²SCAN supercell at one k-point, searched from several starting structures in PBEsol, corrected for its size, and set against HSE06's band edges", "program": "VASP 6.6.1, with our DFT code for the band edges and the permittivity, and pydefect 0.10.1 for the correction", "known_error": "This sort of defect wasn't checked systematically, but donors' levels deeper than 0.1 eV were 0.4 eV from measured ones on average, and anion vacancies' 0.6 eV; formation energies were 0.5 eV off for Schottky and Frenkel pairs, nearly all in halides, and a like calculation of neutral oxygen vacancies was 0.8 eV off; those tests had no host whose gap r²SCAN closes."}, "notes": ["Charges from +2 to −2 were calculated, in a supercell of 48 atoms whose images lie 10.3 Å apart. There, at one mean-value k-point, away from Γ, VASP relaxed 17 defect structures with PBEsol, and then, with r²SCAN, the best at each charge that the defect held. A relaxation stops, often at its first step in the second functional, once it is predicted to gain under 4 meV more in the first or 8 meV in the second, and that gain is counted. One that runs out of steps may have up to 50 meV left. The size correction (after Kumagai and Oba) uses a static permittivity of 12.9 to 13.2 by axis, from our DFT code's perturbation theory with r²SCAN. That functional gives this crystal a direct gap of only 0.35 eV, so the permittivity is a rough one, from a coarse k-mesh that avoids the points of high symmetry."], "caution": "Some of these results are doubtful; see the notes after them.", "values": {"host_band_gap_eV": 0.46, "stable_charges": [0, -1, -2], "transition_levels": [{"charges": "0/-1", "above_valence_band_eV": 0.11, "below_conduction_band_eV": 0.36}, {"charges": "-1/-2", "above_valence_band_eV": 0.4, "below_conduction_band_eV": 0.06}], "formation_energy_with_fermi_level_at_valence_band_top_eV": {"+2": 2.72, "+1": 2.27, "0": 2.11, "-1": 2.21, "-2": 2.61}, "formation_energy_with_fermi_level_in_mid_gap_eV": 1.98, "growth_for_these_energies": {"favours_the_defect": "most", "chemical_potentials_from_elements_at_0_K_eV": {"Zn": -0.72}, "in_equilibrium_with": ["the phases into which the crystal would decompose, in its place", "solid ZnGeAs₂ from the Materials Project", "solid GeAs₂ from the Materials Project"]}, "opposite_growth": {"chemical_potentials_from_elements_at_0_K_eV": {"Zn": -0.09}, "in_equilibrium_with": ["the phases into which the crystal would decompose, in its place", "elemental Ge", "solid ZnGeAs₂ from the Materials Project", "solid Zn₃As₂ from the Materials Project"], "adds_to_formation_energy_eV": 0.63}, "unpaired_electrons": {"0": 0, "-1": 1, "-2": 0}}, "structure": {"cell": {"a": 5.536, "c": 10.987}, "sites": [["Be", "2a", 0, 0, 0], ["Zn", "2b", 0, 0, 0.5], ["Ge", "4d", 0, 0.5, 0.25], ["As", "8i", 0.2367, 0.2367, 0.1157]], "relaxed_in": "r²SCAN", "starting_structure": "a calculated one from the Alexandria database"}, "ground_state": {"method": "r²SCAN", "program": "our DFT code", "energy_above_hull_meV_per_atom": 15, "magnetic_order": "none"}, "notes_on_the_results": {"notes": ["Aligned by the mean electrostatic potential, HSE06's valence-band top lies 0.20 eV below r²SCAN's, and its conduction-band bottom 0.17 eV above r²SCAN's, whose gap is 0.09 eV with the supercell's settings. Unless it is said below, a deep level stays put while those edges move, so its depth changes by that edge's shift.", "No positive state was found to be stable in the gap (though the crossing (+1/0) lies only 0.16 eV inside the valence band). At a charge of −1 the hole has a wide orbital made of the band's own states, so that hole's energy is counted from the valence-band top, and moves with it from r²SCAN to HSE06.", "At a charge of −2, its 4 nearest As (at first 2.42 Å away) move about 0.25 Å inwards. At a charge of −1, with one unpaired electron and 35% of the atoms' spin on two As, its 4 nearest As (at first 2.42 Å away) move about 0.25 Å inwards. At a charge of 0, one As atom nearby moves 2.0 Å, into the empty site, and then has 3 As at 2.52 to 2.55 Å.", "These energies put the crystal 15 meV per atom above its competing phases of other formulas, which is within the functional's error, so it is taken as level with them, which narrows the chemical potentials' range or fixes them.", "At a charge of 0 or above, the vacancy's holes can bond the anions around it in many ways. So further starting structures brought those anions together, or moved one towards the empty site. The most promising new structures, if any, were also relaxed in r²SCAN, and count where it finds them clearly lower. A still lower one isn't ruled out. That near the conduction-band bottom, and at so high a charge, (−1/−2) may not lie in the gap at all, given the error of the correction for the cell's size.", "At a charge of +2 and +1, where it isn't stable, the last carriers may be the band's own, which only so small a cell holds near the defect. At a charge of 0 it has in effect become As on Zn's site beside a vacancy of As. No barrier to that change was calculated, so a plain vacancy may persist, with other levels. Only the nearest neighbours are listed, so longer bonds may be left out.", "The remaining notes are on the crystal's structure and ground state.", "In r²SCAN, a gap as narrow as this crystal's is often half the real one, or less."]}, "run_times": {"this_property": ["Our DFT code, r²SCAN single point, 2 runs (8 atoms): 6 s (75 k-points) and 9 s (245 k-points) on 4 vCPUs (AMD EPYC).", "Our DFT code, r²SCAN single point with band energies, 4 runs (8 atoms, 147 k-points): from 8 s (bands at 7 k-points) to 17 s (bands at 90 k-points) on 4 vCPUs (AMD EPYC), summing to 41 s.", "Our DFT code, HSE06 single point with band energies, 2 runs (8 atoms, 5×5×5 k-mesh, bands at 3 k-points): 78 to 80 s each on 16 vCPUs (AMD EPYC).", "Our DFT code, r²SCAN DFPT permittivity and Born charges with their ground state (8 atoms, 75 k-points): 11 min on 4 vCPUs (AMD EPYC).", "Our DFT code, r²SCAN DFPT Γ-point phonons with their ground state (8 atoms, 75 k-points): 7.8 min on 16 vCPUs (AMD EPYC).", "pydefect, finite-size charge corrections, 14 runs: 2 to 4 s each on 4 vCPUs, summing to 34 s.", "Its runs, timed or not, include those on the perfect crystal, and any on an element, but not those behind its hull of competing phases."]}}